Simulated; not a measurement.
{"material": "amorphous SiO₂/largely crystalline HfO₂ with an oxide layer of 50% In and 50% Th", "family": "dipole layers between amorphous silica and largely crystalline hafnia", "design": {"dopant": "Th", "codopant": "In", "share": 50}, "added_cations_1e14_per_cm2": {"In": 3.63, "Th": 3.63}, "method": "Learned potentials made this structure. NEP89 quenched the two films, and PET-MAD relaxed them, and then, with every mass set to 25 u, melted the middle of the stack at 5000 K, held it at 3200 K for 4.5 ps, cooled it to 1400 K in 9 ps and then to 100 K, and relaxed it. r²SCAN at 500 eV (PAW, Γ point, dipole correction) then relaxed it for up to 12 steps, towards 0.12 eV/Å. Atoms tagged 0 stayed where the potentials put them, and those tagged 2 moved as one body. The undoped stacks' and crystalline oxides' values were calculated beforehand in the DFT code, with the same PAW files. A threshold shift is the vacuum step of a blank, which is the same stack with a layer of HfO₂, less this stack's.", "check_against_measurements": "This method missed its check: for six elements, differences between mean shifts were 0.32 V off, where 0.25 was allowed and predicting no change gives 0.44. That supports a large change's direction, and not its size. The other quantities are unchecked. No measured shift was compared for In. No measured shift was compared for Th.", "limits": "There is no silicon channel, gate metal or fixed charge, and the layer was put at the interface by hand. The potentials have no explicit long-range electrostatics. PET-MAD's energies favour large dipoles more than r²SCAN's do, so it probably exaggerates differences between layers. The slab's free faces can set its gap. The melt's height is fixed by an assumed volume for each oxide, which the added thickness mostly repeats.", "note": "This is one small glass. Its step scatters from glass to glass by 0.6 to 1.2 V, depending on the layer, so only the mean of many is a prediction. A state's shares are as the DFT code divides it among the atoms, and another division would give other shares.", "zero_of_the_shifts": "The blank only adds HfO₂ to HfO₂, which should shift nothing, yet its vacuum step lies 0.26 ± 0.05 V from that of the stack with no layer, for an unknown cause. So the zero of these shifts is unsure by about that much, and those from the blank were mostly more negative than the measured ones. This layer's mean shift is negative from the blank and positive from the stack with no layer, so the calculation doesn't show which way it moves a threshold.", "threshold_shift_of_all_cells_V": {"mean": -0.2, "standard_error": 0.065, "cells": 126, "mean_from_the_stack_with_no_layer": 0.063}, "r2SCAN": {"vacuum_step_hafnia_less_silica_eV": -1.928, "slab_gap_eV": 4.019, "highest_filled_state_shares": {"O": 0.93, "Si": 0.01, "Hf": 0.03, "Th": 0.03, "In": 0.01}, "lowest_empty_state_shares": {"O": 0.56, "Si": 0.02, "Hf": 0.08, "Th": 0.09, "In": 0.25}, "threshold_shift_V": 0.248, "largest_force_left_eV_per_angstrom": 0.548, "dopants": {"In": {"effective_coordination_number": 4.5, "oxygen_bond_angstrom": 2.118, "share_of_its_oxygens_on_Si": 0.38, "share_of_its_oxygens_on_Hf": 0.62}, "Th": {"effective_coordination_number": 5.7, "oxygen_bond_angstrom": 2.338, "share_of_its_oxygens_on_Si": 0.24, "share_of_its_oxygens_on_Hf": 0.71}}, "Si_O_Si_bridges": 41, "oxygens_on_one_Si": 14, "O_O_bonds": 0}, "structure_from_the_learned_potentials": {"cell_angstrom": [10.5, 10.5, 30.0], "elements": "O O Si O O Si O Si Si O O O Si O O O O O O O O O O Si O O O O O Si Si O Si Si O O O O Si O O O O Si Si O Si Si Si O O Si Si O Si O O O Si O O O Si O Si O O Si O O O Si O O Hf O O O Hf O Hf O O O O O O Hf O O Hf O O O O O Hf O Hf O Hf O Hf O Hf Hf O Hf Hf Hf O Hf O O Hf O O Hf O Hf O Hf O O O O O O O O Hf Hf O Hf O O O O Hf O Hf O O O O O O Th O O In O O O O O In O O In O Th In Th Th O", "tags": "1011100100000111101111000110011001011110001000101000001011010010000110101212212112111221121111211222112222122221212121221122122111121112222112121111111111111111111111", "positions_angstrom": [[6.345, 6.653, 11.122], [4.267, 9.809, 9.084], [3.206, 1.157, 12.184], [1.534, 4.668, 12.136], [0.252, 3.593, 14.239], [1.011, 0.326, 7.036], [6.202, 9.382, 7.163], [9.949, 9.72, 17.976], [4.406, 6.244, 7.505], [1.91, 1.123, 5.935], [3.037, 5.492, 7.896], [6.726, 3.792, 5.476], [10.164, 8.204, 6.924], [1.135, 6.489, 10.27], [3.095, 10.191, 12.861], [3.874, 0.121, 17.896], [8.56, 3.855, 11.68], [7.624, 4.59, 7.894], [2.32, 8.997, 10.67], [9.915, 8.926, 14.185], [4.693, 1.696, 12.541], [2.915, 1.005, 10.579], [8.337, 10.475, 8.154], [10.288, 6.881, 9.465], [7.386, 8.302, 9.202], [1.96, 4.043, 9.659], [7.622, 8.798, 11.876], [5.408, 3.419, 7.757], [9.9, 5.67, 8.459], [2.793, 8.727, 12.222], [4.801, 6.426, 11.809], [10.489, 1.35, 7.742], [3.357, 1.663, 6.462], [2.077, 5.253, 10.736], [8.288, 2.269, 6.822], [7.81, 6.625, 13.83], [3.633, 5.75, 10.886], [6.466, 3.13, 13.68], [7.589, 7.722, 10.69], [9.252, 4.658, 5.972], [2.946, 2.609, 7.743], [0.332, 9.541, 6.311], [4.191, 7.869, 12.247], [2.288, 4.052, 8.071], [7.985, 3.82, 6.504], [8.599, 2.178, 9.458], [7.794, 2.814, 10.72], [4.647, 9.438, 7.543], [2.787, 10.173, 9.638], [0.233, 6.815, 6.289], [1.908, 10.267, 8.261], [6.268, 4.406, 8.747], [8.918, 1.454, 8.06], [4.84, 5.424, 6.139], [6.281, 1.63, 12.977], [10.433, 8.205, 8.538], [1.653, 8.006, 13.09], [6.496, 3.702, 10.165], [7.622, 9.087, 7.817], [9.055, 6.985, 10.562], [4.16, 0.255, 6.69], [5.475, 5.844, 8.714], [1.632, 3.63, 13.361], [4.175, 7.852, 7.296], [10.364, 5.351, 6.927], [8.543, 8.26, 6.764], [1.026, 4.237, 7.07], [0.848, 8.188, 14.526], [5.181, 5.413, 13.019], [4.233, 2.712, 5.546], [7.188, 1.599, 11.623], [5.255, 3.833, 6.161], [1.071, 9.666, 18.196], [6.773, 0.8, 24.464], [6.063, 2.562, 20.139], [6.776, 4.299, 24.474], [1.522, 0.797, 24.465], [4.073, 2.481, 19.775], [2.817, 9.54, 24.096], [6.391, 9.889, 18.736], [8.979, 6.713, 18.369], [9.543, 2.547, 22.705], [8.081, 1.068, 20.713], [0.492, 7.71, 20.852], [6.69, 0.452, 14.013], [9.214, 7.799, 24.517], [6.821, 6.046, 22.512], [6.524, 6.252, 20.283], [9.594, 3.655, 17.017], [6.818, 9.549, 22.507], [1.263, 5.841, 20.33], [9.341, 8.407, 17.334], [1.444, 2.145, 18.807], [5.578, 8.106, 20.81], [6.822, 2.556, 22.51], [0.366, 4.141, 20.821], [2.355, 2.179, 20.558], [1.57, 6.043, 22.512], [2.82, 2.543, 24.098], [6.774, 7.8, 24.466], [7.493, 9.696, 20.43], [0.524, 0.897, 20.928], [8.069, 9.546, 24.091], [4.29, 9.542, 22.705], [0.156, 0.797, 22.991], [8.07, 2.545, 24.095], [8.036, 7.663, 19.94], [8.07, 6.046, 24.098], [2.818, 6.041, 24.1], [0.155, 7.796, 22.992], [3.963, 7.793, 24.522], [7.31, 4.028, 17.334], [3.968, 4.292, 24.524], [5.555, 4.991, 16.162], [5.404, 7.794, 22.995], [0.325, 5.968, 18.512], [4.292, 6.044, 22.712], [2.748, 1.736, 17.157], [1.521, 7.793, 24.468], [0.158, 4.297, 22.995], [4.699, 8.581, 16.485], [4.479, 9.703, 19.703], [9.214, 0.794, 24.516], [9.541, 9.547, 22.699], [7.635, 2.606, 18.835], [3.962, 0.788, 24.518], [1.572, 2.553, 22.511], [7.917, 5.17, 19.249], [5.738, 4.404, 20.906], [7.927, 6.015, 16.822], [8.026, 8.53, 13.821], [5.409, 4.296, 22.999], [5.505, 6.471, 18.55], [4.088, 5.029, 18.2], [4.366, 1.805, 15.796], [4.294, 2.546, 22.711], [1.568, 9.544, 22.508], [9.217, 4.294, 24.518], [5.403, 0.794, 22.992], [0.59, 6.687, 15.132], [1.257, 9.501, 20.286], [1.525, 4.296, 24.473], [2.914, 0.252, 20.546], [9.542, 6.046, 22.708], [2.847, 6.304, 17.117], [5.587, 3.639, 18.314], [2.908, 3.723, 17.159], [9.563, 2.011, 15.521], [7.397, 2.354, 16.171], [9.44, 0.649, 17.393], [4.709, 3.721, 14.742], [2.902, 8.403, 19.474], [7.05, 8.802, 15.553], [1.185, 1.695, 16.02], [2.984, 5.118, 19.85], [2.706, 4.204, 14.458], [6.099, 7.05, 16.377], [2.116, 2.174, 12.824], [9.535, 9.815, 19.575], [2.732, 8.423, 17.228], [1.713, 9.039, 15.57], [9.62, 2.095, 19.505], [7.265, 4.982, 12.787], [5.86, 0.117, 16.355], [1.14, 4.961, 16.269], [5.564, 0.594, 20.864]]}, "structure_after_r2SCAN": {"cell_angstrom": [10.5, 10.5, 30.0], "elements": "O O Si O O Si O Si Si O O O Si O O O O O O O O O O Si O O O O O Si Si O Si Si O O O O Si O O O O Si Si O Si Si Si O O Si Si O Si O O O Si O O O Si O Si O O Si O O O Si O O Hf O O O Hf O Hf O O O O O O Hf O O Hf O O O O O Hf O Hf O Hf O Hf O Hf Hf O Hf Hf Hf O Hf O O Hf O O Hf O Hf O Hf O O O O O O O O Hf Hf O Hf O O O O Hf O Hf O O O O O O Th O O In O O O O O In O O In O Th In Th Th O", "tags": "1011100100000111101111000110011001011110001000101000001011010010000110101212212112111221121111211222112222122221212121221122122111121112222112121111111111111111111111", "positions_angstrom": [[6.404, 6.679, 11.072], [4.267, 9.809, 9.084], [3.116, 1.184, 12.095], [1.589, 4.768, 12.086], [0.4, 3.757, 14.205], [1.011, 0.326, 7.036], [6.202, 9.382, 7.163], [10.219, 9.913, 17.803], [4.406, 6.244, 7.505], [1.91, 1.123, 5.935], [3.037, 5.492, 7.896], [6.726, 3.792, 5.476], [10.164, 8.204, 6.924], [1.172, 6.526, 10.208], [3.005, 10.232, 12.805], [4.1, 0.049, 17.684], [8.577, 3.784, 11.685], [7.624, 4.59, 7.894], [2.334, 8.976, 10.637], [10.223, 8.895, 14.12], [4.616, 1.697, 12.325], [2.787, 1.021, 10.508], [8.337, 10.475, 8.154], [10.288, 6.881, 9.465], [7.386, 8.302, 9.202], [2.012, 4.067, 9.665], [7.749, 8.782, 11.893], [5.408, 3.419, 7.757], [9.9, 5.67, 8.459], [2.88, 8.748, 12.161], [4.874, 6.525, 11.773], [10.489, 1.35, 7.742], [3.357, 1.663, 6.462], [2.144, 5.326, 10.69], [8.288, 2.269, 6.822], [8.18, 6.444, 13.705], [3.683, 5.844, 10.872], [6.321, 3.13, 13.493], [7.633, 7.733, 10.684], [9.252, 4.658, 5.972], [2.946, 2.609, 7.743], [0.332, 9.541, 6.311], [4.335, 8.017, 12.125], [2.288, 4.052, 8.071], [7.985, 3.82, 6.504], [8.599, 2.178, 9.458], [7.782, 2.794, 10.709], [4.647, 9.438, 7.543], [2.776, 10.161, 9.619], [0.233, 6.815, 6.289], [1.908, 10.267, 8.261], [6.268, 4.406, 8.747], [8.918, 1.454, 8.06], [4.84, 5.424, 6.139], [6.166, 1.634, 12.839], [10.433, 8.205, 8.538], [1.882, 7.887, 13.054], [6.503, 3.725, 10.172], [7.622, 9.087, 7.817], [9.084, 6.976, 10.567], [4.16, 0.255, 6.69], [5.475, 5.844, 8.714], [1.743, 3.734, 13.288], [4.175, 7.852, 7.296], [10.364, 5.351, 6.927], [8.543, 8.26, 6.764], [1.026, 4.237, 7.07], [1.124, 8.123, 14.501], [5.261, 5.595, 13.028], [4.233, 2.712, 5.546], [7.144, 1.549, 11.541], [5.255, 3.833, 6.161], [1.346, 9.99, 18.001], [7.01, 1.032, 24.168], [6.397, 2.66, 19.757], [7.013, 4.532, 24.178], [1.759, 1.03, 24.168], [4.303, 2.594, 19.199], [3.054, 9.773, 23.799], [6.612, 10.067, 18.518], [9.268, 6.879, 18.194], [9.78, 2.78, 22.409], [8.274, 1.338, 20.366], [0.712, 7.903, 20.576], [6.487, 0.482, 13.913], [9.452, 8.032, 24.22], [7.058, 6.279, 22.216], [6.822, 6.394, 20.033], [9.905, 3.706, 16.946], [7.055, 9.782, 22.211], [1.6, 6.082, 20.06], [9.726, 8.547, 17.16], [1.683, 2.584, 18.587], [5.797, 8.278, 20.56], [7.059, 2.789, 22.214], [0.533, 4.492, 20.579], [2.643, 2.523, 20.283], [1.807, 6.276, 22.216], [3.057, 2.776, 23.802], [7.011, 8.033, 24.17], [7.774, 9.93, 20.149], [0.756, 1.201, 20.618], [8.306, 9.779, 23.795], [4.527, 9.775, 22.409], [0.393, 1.03, 22.695], [8.307, 2.778, 23.799], [8.234, 7.851, 19.659], [8.307, 6.279, 23.801], [3.056, 6.274, 23.804], [0.392, 8.029, 22.695], [4.2, 8.026, 24.226], [7.684, 4.13, 16.962], [4.205, 4.525, 24.228], [6.074, 5.01, 15.785], [5.641, 8.027, 22.698], [0.563, 6.048, 18.338], [4.529, 6.277, 22.416], [3.1, 1.797, 17.135], [1.759, 8.026, 24.171], [0.396, 4.53, 22.699], [4.919, 8.507, 16.278], [4.697, 9.853, 19.545], [9.452, 1.027, 24.22], [9.778, 9.78, 22.403], [7.92, 2.643, 18.405], [4.2, 1.021, 24.222], [1.809, 2.786, 22.215], [8.268, 5.267, 19.127], [5.911, 4.525, 20.544], [8.239, 6.177, 16.676], [8.377, 8.32, 13.722], [5.646, 4.529, 22.702], [5.705, 6.458, 18.395], [4.364, 4.89, 18.342], [4.61, 1.794, 15.747], [4.532, 2.779, 22.415], [1.805, 9.777, 22.212], [9.455, 4.527, 24.222], [5.641, 1.027, 22.696], [0.864, 6.664, 15.175], [1.479, 9.755, 20.06], [1.762, 4.529, 24.177], [3.15, 0.525, 20.235], [9.78, 6.279, 22.412], [3.045, 6.278, 17.462], [5.982, 3.753, 17.998], [3.413, 3.822, 16.909], [9.937, 1.996, 15.288], [7.886, 2.64, 15.653], [9.637, 0.775, 17.175], [4.808, 3.745, 14.796], [3.089, 8.532, 19.383], [7.318, 8.747, 15.33], [1.537, 1.959, 15.964], [3.164, 4.829, 19.965], [2.874, 4.262, 14.329], [6.324, 7.022, 16.193], [2.062, 2.222, 12.766], [9.784, 9.947, 19.39], [3.008, 8.395, 17.15], [2.026, 9.011, 15.48], [9.881, 2.579, 19.284], [7.258, 4.922, 12.767], [6.048, 0.031, 16.135], [1.432, 4.887, 16.277], [5.759, 0.83, 20.584]]}, "run_times": ["melt and quench of 2 cells with the learned potential PET-MAD, 64 runs (166 atoms): 2,127 to 7,478 s each on 4 vCPUs (AMD EPYC, Intel Xeon).", "r²SCAN relaxation, 128 runs (166 atoms): 109 to 1,569 s each on 16 vCPUs (AMD EPYC, Intel Xeon).", "HSE06 single point, 4 runs (166 atoms): 486 to 1,029 s each on 16 vCPUs (AMD EPYC, Intel Xeon)."]}